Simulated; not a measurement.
{"formula": "NaAu(NO3)4", "space_group": "P2_1/c", "property": "Mössbauer parameters", "of": {"nucleus": "197Au"}, "method": {"name": "r²SCAN", "program": "dft", "known_error": "Those of linear gold(I) were 11 to 38% too small, and those of square-planar gold(III) up to 1.9 mm/s off, most of all where the measured one is near zero."}, "notes": ["Spin–orbit coupling is left out, which can move the gradients at and beside Au. In our tests it moved some heavy elements' by next to nothing, and Bi's in Bi₂Se₃ by over half.", "The remaining notes are on the crystal's structure and ground state.", "In our tests on compounds of Rh, Ir, Pd, Pt or Au with oxygen or a halogen, the gap in r²SCAN was typically 30 to 50% narrower than HSE06's, which may itself be too wide."], "structure": {"cell": {"a": 8.511, "b": 6.432, "c": 10.187, "beta": 120.55}, "sites": [["Na", "2a", 0, 0, 0], ["Au", "2d", 0.5, 0, 0.5], ["N", "4e", 0.1781, 0.247, 0.3249], ["N", "4e", 0.3168, 0.6295, 0.153], ["O", "4e", 0.0478, 0.1962, 0.705], ["O", "4e", 0.2023, 0.729, 0.1645], ["O", "4e", 0.2157, 0.2002, 0.9528], ["O", "4e", 0.2864, 0.1126, 0.3083], ["O", "4e", 0.326, 0.6759, 0.0287], ["O", "4e", 0.4177, 0.0014, 0.7413]], "relaxed_in": "r²SCAN", "starting_structure": "a guess, made by putting other elements into another crystal's structure, and relaxing or resizing it with learned potentials"}, "values": {"sites": {"Au": {"isomer_shift_mm_per_s": null, "quadrupole_splitting_mm_per_s": 0.88, "Vzz_1e21_V_per_m2": 8.11, "asymmetry": 0.36, "Vzz_axis": "at 88° to its shortest bond (to O)"}}}, "ground_state": {"method": "r²SCAN", "program": "dft", "energy_above_hull_meV_per_atom": 0, "magnetic_order": "none"}, "notes_on_the_results": {"notes": ["The parameters are for atoms at rest. Velocities are for the γ ray of 77.3 keV. The splitting has the sign of eQVzz, for the ground level's tabulated quadrupole moment Q of +547 mb (Stone, IAEA, INDC(NDS)-0833, 2021).", "At Au the isomer shift comes out as +0.09 mm/s.", "By Löwdin's projections in the DFT code, Au's d orbitals hold 9.00 electrons, and dxy + dx²−y² − (dxz + dyz)/2 − dz² is −0.65, with z along the axis of Vzz. These counts move charge from anions to cations, so they compare only between sites with like neighbours, and to about 0.03 electron. A positive imbalance makes Vzz more positive, but uneven p orbitals, which aren't counted, often outweigh it.", "The isomer shift is against a source in Pt, from the density at the nucleus by a straight line that is fitted to the measured shifts of 12 sites. It misses those by nearly a fifth of their range, so the shift isn't given as a value."]}, "run_times": {"this_property": ["r²SCAN single point with electric field gradients (36 atoms, 90 k-points): 70 s on 4 vCPUs (Intel Xeon).", "r²SCAN single point (36 atoms, 90 k-points): 39 s on 16 vCPUs (Intel Xeon).", "Together these used 15 vCPU-minutes."]}}